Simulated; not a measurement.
{"fragment": "CCCH2CHO", "formula": "C4H3O", "face": "W(110)", "about": "Part of a network of reactions for the thermal atomic layer deposition of W on itself. The slab was cut from the crystal at rev-vdW-DF2's lattice (a = 3.172 Å), and is 6.7 Å thick, with its lowest 50% of atoms held. In rev-vdW-DF2's tests of this slab with Cl, CO and an adatom, a finer k-mesh than the energies' moved an energy of adsorption by up to 0.04 eV (2.1%), a wider cell (where the site was the same) by 0.010 eV (0.5%), and more held layers by 0.02 eV (0.8%), where the percentages are of those energies' mean size.", "method": "Plane-wave PAW DFT. rev-vdW-DF2 made the structures and vibrations, from starts that learned potentials proposed, and r²SCAN+rVV10, optB88-vdW and RPBE are single points on those structures. optB88-vdW is close kin to rev-vdW-DF2, so their agreement shows little, and RPBE has no dispersion, so it binds large fragments too weakly. A star marks what is adsorbed. Each fragment is alone in its cell on a clean face, where a film that grows is crowded and rough. Energies are electronic, with no zero-point energy unless they say so. The slab is W64, with its lowest 32 atoms held, in a cell of 1.14 nm² by 22.5 Å, with a dipole correction. Its k-mesh is 3×3 for structures and 3×3 for energies, which are extrapolated from a Gaussian smearing of 0.2 eV. Each energy had a search for lower electronic states. rev-vdW-DF2's also tested for a magnet, and the other methods have spin only where it found one. Free molecules and solids were relaxed in rev-vdW-DF2 too, in cells and meshes of their own, and each method has one cutoff for them and the slab. Atoms count as bonded within 1.22 times the sum of their covalent radii plus 0.1 Å, and hollows of different stacking aren't told apart. Wavenumbers are with the slab held still, so by the reduced mass the stretch of a bond to one of its atoms is too low, by up to about half where that atom is much the lighter.", "search": "The learned potential PET-MAD relaxed 112 starts, which were made by docking it at random sites. It then tried 96 changes to the lowest. Another learned potential relaxed 144 more starts. DFT relaxed 5 of the proposed structures.", "known_errors": ["Against 9 binding energies of H, O and small molecules on Ru, Rh and Ir, derived from measurements, the mean absolute error was 0.33 eV (29% of the mean size) in rev-vdW-DF2, 0.49 (43%) in r²SCAN+rVV10, 0.33 (29%) in optB88-vdW and 0.29 (25%) in RPBE. In rev-vdW-DF2, all of them were too strong. RPBE's error is mostly that of NH₃ and two alkanes, which it binds too weakly or not at all. In rev-vdW-DF2, 7 differences between them of over 0.2 eV (0.61 on average) were 25% off, and 100% had the right sign. So rev-vdW-DF2 missed our pass mark (0.2 eV and 25%, with differences under 50% off and 85% right in sign). Trends between faces are barely tested. No measured case had a halogen, a precursor or a large ligand, or was on Mo or a compound.", "A random 75 early fragments were searched again, about three times as hard and from another seed. In rev-vdW-DF2 that found a state over 0.1 eV lower (3% of a mean formation energy) in 6 of them, by at most 0.8 eV. The larger ones among them had had about 50 to 65 starts on PET-MAD, where later ones have 112."], "first_starts_that_became_something_else_on_PET-MAD": {"CCCHCHO* + H*": 1, "CCCH2CO* + H*": 1}, "formation_energy_eV": {"reaction": "4 CH4(g) + H2O(g) → CCCH2CHO* + 7.5 H2(g)", "rev-vdW-DF2": 2.23, "r²SCAN+rVV10": 2.42, "optB88-vdW": 2.32, "RPBE": 4.01, "range": "1.78 eV, 65% of their mean size (0.19 eV without RPBE)", "signs": "agree"}, "in_rev-vdW-DF2": {"bonded": "C to 3 W (×2); C to 1 W; O to 3 W", "bonds_to_the_slab_Å": {"C1–W(s)": [2.0, 2.22, 2.23], "C2–W(s)": [2.24, 2.29, 2.33], "C6–W(s)": [2.19], "O8–W(s)": [2.11, 2.21, 2.35]}, "own_bonds_Å": {"C1–C2": 1.39, "C2–C3": 1.52, "C3–H4": 1.11, "C3–H5": 1.1, "C3–C6": 1.51, "C6–H7": 1.09, "C6–O8": 1.47}, "bader_charge_e": -2.21, "bader_charges_e": {"C1": -0.86, "C2": -0.58, "C3": 0.07, "H4": 0.03, "H5": 0.04, "C6": 0.13, "H7": 0.05, "O8": -1.09}, "work_function_eV": {"clean": 5.02, "with_it": 4.57}, "d_band_centre_of_the_bonded_atoms_when_clean_eV": 0.0, "largest_move_of_a_slab_atom_Å": 0.14, "wavenumbers_cm-1": "143 222 259 313 351 386 391 438 496 549 683 699 864 898 969 1025 1123 1228 1263 1346 1374 2883 2963 3045", "poses_and_their_eV_above_it_on_the_structures_mesh": [["C to 3 W (×2); C to 1 W; O to 3 W", 0.0], ["C to 3 W (×3); C to 1 W; O to 1 W", 0.1], ["C to 3 W (×2); C to 1 W; O to 2 W", 0.12], ["C to 3 W (×2); C to 1 W; C to 2 W; O to 2 W", 0.21]], "structure_Å": "C1 0.00 0.00 1.37; C2 1.09 -0.85 1.57; C3 1.70 -1.52 2.78; H4 0.94 -2.07 3.38; H5 2.20 -0.79 3.44; C6 2.76 -2.42 2.17; H7 3.60 -2.75 2.78; O8 2.19 -3.58 1.48; W(s) 1.58 0.84 0.04; W(s) -1.25 0.91 0.10; W(s) -0.32 -1.72 0.01; W(s) 2.55 -1.71 0.11; W(s) 3.47 -4.40 0.00; W(s) 0.64 -4.28 0.07"}, "run_times": ["a search for a fragment's poses with the learned potential PET-MAD (72 atoms): 286 s on 16 vCPUs (AMD EPYC).", "relaxations with a learned potential, and not DFT (72 atoms): 14 s on one shared H100.", "rev-vdW-DF2 relaxation of a slab, 6 runs (64 to 72 atoms): 78 to 674 s each on 16 vCPUs (AMD EPYC, Intel Xeon).", "rev-vdW-DF2 single point on a slab, with a search for lower electronic states, 4 runs (64 to 72 atoms): 35 to 337 s each on 16 vCPUs (AMD EPYC).", "r²SCAN+rVV10 single point on a slab, with a search for lower electronic states, 2 runs (64 to 72 atoms): 176 to 196 s each on 16 vCPUs (AMD EPYC, Intel Xeon).", "optB88-vdW single point on a slab, with a search for lower electronic states, 2 runs (64 to 72 atoms): 49 to 75 s each on 16 vCPUs (AMD EPYC).", "RPBE single point on a slab, with a search for lower electronic states, 2 runs (64 to 72 atoms): 36 to 80 s each on 16 vCPUs (AMD EPYC, Intel Xeon).", "rev-vdW-DF2 force constants of an adsorbate by finite differences in the DFT code, 2 runs (72 atoms): 1,011 to 2,267 s each on 16 vCPUs (Intel Xeon)."]}